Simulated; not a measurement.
{"formula": "NaInZrBr6", "space_group": "P-31c", "property": "Bader charges", "method": {"name": "r²SCAN+rVV10, with Bader's analysis of the density", "program": "our DFT code", "known_error": "In our tests on over 100 crystals, our DFT code's and VASP's mean charges of an element differed by 0.01 e in the median, and by about 0.3 e at most, in perchlorates, where our DFT code's match a calculation with all the electrons."}, "notes": ["A Bader charge is not an oxidation state: in a salt it's usually smaller, and in an alloy it also counts how the atoms share the space.", "Our own script averages the atoms' charges, and gives any maximum of the density on a bond between two like atoms of a non-metal or metalloid to those atoms.", "The remaining notes are on the crystal's structure and ground state.", "The gap of a halide in r²SCAN+rVV10 is typically 25 to 35% too narrow, by our tests."], "values": {"mean_charges_e": {"Na": 0.87, "In": 0.8, "Zr": 2.27, "Br": -0.66}, "mean_basin_volumes_Å3": {"Na": 9.4, "In": 30.5, "Zr": 12.8, "Br": 40.3}}, "structure": {"cell": {"a": 7.265, "c": 13.112}, "sites": [["Na", "2c", "1/3", "2/3", 0.25], ["In", "2b", 0, 0, 0], ["Zr", "2d", "2/3", "1/3", 0.25], ["Br", "12i", 0.0283, 0.3839, 0.6322]], "relaxed_in": "r²SCAN+rVV10", "starting_structure": "a calculated one from the Alexandria database"}, "ground_state": {"method": "r²SCAN+rVV10", "program": "our DFT code", "energy_above_hull_meV_per_atom": 33, "magnetic_order": "none"}, "run_times": {"this_property": ["Our DFT code, r²SCAN+rVV10 single point with Bader charges (18 atoms, 75 k-points): 6 s on 16 vCPUs (AMD EPYC)."]}}